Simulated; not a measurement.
{"series": "Wet etching by HF, with 3 further water molecules: Cd(OH)(H₂O)₂ bound to a chalcogen", "what_changes": "the group that leaves", "about": "These values are gathered from the members' own records, and the series may have further members that aren't given here. A pair of members is compared in the methods that have both. The methods disagree on it if two put it in opposite orders, each by more than any stated margin, and it's otherwise too close to tell if one is within that margin. Signs are counted likewise. A percentage is null where the mean size is within the margin. Agreement between methods doesn't show that they're right.", "quantities": [{"quantity": "the free-energy barrier at 25 °C, in kJ/mol, as the largest rise from the separate reactants, their complex or an intermediate", "methods_and_checks": ["Each cluster is a free molecule, whose name gives the bond that breaks after a dash, or as atoms 1 and 2 of its SMILES, and one step's rate isn't a film's etch rate. The functionals' values are def2-TZVPD single points by PySCF 2.15.1, in SMD water unless another continuum is named, on B3LYP-D4's structures, which a learned potential proposed, and with B3LYP-D4's vibrations. Any CCSD(T) is Psi4 1.11's DLPNO, with MP2's correction to the basis limit and ωB97M-V's solvation. The separate reactants are the cluster alone, and the etchant with its waters, each at 1 mol/L but for water, which is pure. Every method's barrier is along the path whose top is the lowest found by ωB97M-V, though it may start from a minimum beside that path, and every method's highest free energy is on that same path, which needn't be the lowest by the other methods. These calculations missed their check against measurements. ωB97M-V's barriers are 13 kJ/mol (17%) off on average for molecules in water, and order 49 of 53 clearly different pairs rightly, but its differences are about as far off as the measured ones are large. Against films' etch rates it's 27 kJ/mol (30%) off for Si, Ge and their compounds, and 44 (54%) too low for metals' oxides. It orders only 24 of 35 clear pairs of films rightly, and wrongly makes nitride faster than silica in dilute HF, and Ge slower than Si in H₂O₂.", "A metal starts with at most four neighbours here, fewer than it has in many solids, and so may react far more easily than its film. Its levels include its uptake of water, which is taken to be fast, so they aren't like for like with a nonmetal's. It can take up only the case's own few waters, which it shares with any second metal, so it may still have too few."], "members": [{"member": "Cd(OH)(H₂O)₂–SH", "note": "Binding first.", "ωB97M-V": 63.9, "PBE0-D3(BJ)": 68.4, "r²SCAN-D4": 60.8, "LC-ωPBE-D3(BJ)": 63.8, "ωB97M-V in C-PCM": 70.1}, {"member": "Cd(OH)(H₂O)₂–SeH", "note": "Binding first.", "ωB97M-V": 60.4, "PBE0-D3(BJ)": 76.3, "r²SCAN-D4": 62.4, "LC-ωPBE-D3(BJ)": 65.2, "ωB97M-V in C-PCM": 64.4}, {"member": "Cd(OH)(H₂O)₂–TeH", "note": "Binding first. Its record lists a doubt.", "ωB97M-V": 65.6, "PBE0-D3(BJ)": 75.6, "r²SCAN-D4": 69.2, "LC-ωPBE-D3(BJ)": 67.5, "ωB97M-V in C-PCM": 69.6}], "agreement": {"margin": 4.0, "all methods": {"on_each_member's_sign": {"agree": 3, "disagree": 0}, "on_each_pair's_order": {"agree": 0, "disagree": 1, "too_close_to_tell": 2}}, "PBE0-D3(BJ) against ωB97M-V": {"on_each_member's_sign": {"agree": 3, "disagree": 0}, "on_each_pair's_order": {"agree": 0, "disagree": 0, "too_close_to_tell": 3}, "mean_difference": 10.1, "mean_absolute_difference_as_percent_of_the_mean_size": 16.0, "mean_absolute_difference_in_changes_between_members_as_percent_of_their_mean_size": null}, "r²SCAN-D4 against ωB97M-V": {"on_each_member's_sign": {"agree": 3, "disagree": 0}, "on_each_pair's_order": {"agree": 1, "disagree": 0, "too_close_to_tell": 2}, "mean_difference": 0.833, "mean_absolute_difference_as_percent_of_the_mean_size": 4.6, "mean_absolute_difference_in_changes_between_members_as_percent_of_their_mean_size": null}, "LC-ωPBE-D3(BJ) against ωB97M-V": {"on_each_member's_sign": {"agree": 3, "disagree": 0}, "on_each_pair's_order": {"agree": 0, "disagree": 0, "too_close_to_tell": 3}, "mean_difference": 2.2, "mean_absolute_difference_as_percent_of_the_mean_size": 3.6, "mean_absolute_difference_in_changes_between_members_as_percent_of_their_mean_size": null}, "ωB97M-V in C-PCM against ωB97M-V": {"on_each_member's_sign": {"agree": 3, "disagree": 0}, "on_each_pair's_order": {"agree": 1, "disagree": 0, "too_close_to_tell": 2}, "mean_difference": 4.73, "mean_absolute_difference_as_percent_of_the_mean_size": 7.5, "mean_absolute_difference_in_changes_between_members_as_percent_of_their_mean_size": null}}}, {"quantity": "the path's highest free energy above the separate reactants at 25 °C, in kJ/mol", "methods_and_checks": ["Each cluster is a free molecule, whose name gives the bond that breaks after a dash, or as atoms 1 and 2 of its SMILES, and one step's rate isn't a film's etch rate. The functionals' values are def2-TZVPD single points by PySCF 2.15.1, in SMD water unless another continuum is named, on B3LYP-D4's structures, which a learned potential proposed, and with B3LYP-D4's vibrations. Any CCSD(T) is Psi4 1.11's DLPNO, with MP2's correction to the basis limit and ωB97M-V's solvation. The separate reactants are the cluster alone, and the etchant with its waters, each at 1 mol/L but for water, which is pure. Every method's barrier is along the path whose top is the lowest found by ωB97M-V, though it may start from a minimum beside that path, and every method's highest free energy is on that same path, which needn't be the lowest by the other methods. These calculations missed their check against measurements. ωB97M-V's barriers are 13 kJ/mol (17%) off on average for molecules in water, and order 49 of 53 clearly different pairs rightly, but its differences are about as far off as the measured ones are large. Against films' etch rates it's 27 kJ/mol (30%) off for Si, Ge and their compounds, and 44 (54%) too low for metals' oxides. It orders only 24 of 35 clear pairs of films rightly, and wrongly makes nitride faster than silica in dilute HF, and Ge slower than Si in H₂O₂.", "A metal starts with at most four neighbours here, fewer than it has in many solids, and so may react far more easily than its film. Its levels include its uptake of water, which is taken to be fast, so they aren't like for like with a nonmetal's. It can take up only the case's own few waters, which it shares with any second metal, so it may still have too few."], "members": [{"member": "Cd(OH)(H₂O)₂–SH", "ωB97M-V": 22.8, "PBE0-D3(BJ)": 27.4, "r²SCAN-D4": 17.3, "LC-ωPBE-D3(BJ)": 27.1, "ωB97M-V in C-PCM": 16.1}, {"member": "Cd(OH)(H₂O)₂–SeH", "ωB97M-V": 15.6, "PBE0-D3(BJ)": 30.8, "r²SCAN-D4": 15.2, "LC-ωPBE-D3(BJ)": 23.8, "ωB97M-V in C-PCM": 9.4}, {"member": "Cd(OH)(H₂O)₂–TeH", "ωB97M-V": 21.3, "PBE0-D3(BJ)": 35.6, "r²SCAN-D4": 21.2, "LC-ωPBE-D3(BJ)": 27.8, "ωB97M-V in C-PCM": 16.8}], "agreement": {"margin": 4.0, "all methods": {"on_each_member's_sign": {"agree": 3, "disagree": 0}, "on_each_pair's_order": {"agree": 0, "disagree": 0, "too_close_to_tell": 3}}, "PBE0-D3(BJ) against ωB97M-V": {"on_each_member's_sign": {"agree": 3, "disagree": 0}, "on_each_pair's_order": {"agree": 1, "disagree": 0, "too_close_to_tell": 2}, "mean_difference": 11.4, "mean_absolute_difference_as_percent_of_the_mean_size": 57.1, "mean_absolute_difference_in_changes_between_members_as_percent_of_their_mean_size": 147.2}, "r²SCAN-D4 against ωB97M-V": {"on_each_member's_sign": {"agree": 3, "disagree": 0}, "on_each_pair's_order": {"agree": 1, "disagree": 0, "too_close_to_tell": 2}, "mean_difference": -2.0, "mean_absolute_difference_as_percent_of_the_mean_size": 10.1, "mean_absolute_difference_in_changes_between_members_as_percent_of_their_mean_size": 75.0}, "LC-ωPBE-D3(BJ) against ωB97M-V": {"on_each_member's_sign": {"agree": 3, "disagree": 0}, "on_each_pair's_order": {"agree": 0, "disagree": 0, "too_close_to_tell": 3}, "mean_difference": 6.33, "mean_absolute_difference_as_percent_of_the_mean_size": 31.8, "mean_absolute_difference_in_changes_between_members_as_percent_of_their_mean_size": 54.2}, "ωB97M-V in C-PCM against ωB97M-V": {"on_each_member's_sign": {"agree": 3, "disagree": 0}, "on_each_pair's_order": {"agree": 2, "disagree": 0, "too_close_to_tell": 1}, "mean_difference": -5.8, "mean_absolute_difference_as_percent_of_the_mean_size": 29.1, "mean_absolute_difference_in_changes_between_members_as_percent_of_their_mean_size": 30.6}}}, {"quantity": "the free energy of the whole reaction with the neutral reagent, between separate molecules with no explicit water at 25 °C, in kJ/mol", "methods_and_checks": ["Each cluster is a free molecule, whose name gives the bond that breaks after a dash, or as atoms 1 and 2 of its SMILES, and one step's rate isn't a film's etch rate. The functionals' values are def2-TZVPD single points by PySCF 2.15.1, in SMD water unless another continuum is named, on B3LYP-D4's structures, which a learned potential proposed, and with B3LYP-D4's vibrations. Any CCSD(T) is Psi4 1.11's DLPNO, with MP2's correction to the basis limit and ωB97M-V's solvation. The separate reactants are the cluster alone, and the etchant with its waters, each at 1 mol/L but for water, which is pure.", "Against eight measured equilibria, ωB97M-V's net reactions are 28 kJ/mol (109%) too favourable for the four in which HF replaces a borate's OH, and 6 (47%) off on average for the rest.", "Against the NBS tables (Wagman et al., J. Phys. Chem. Ref. Data 11, Suppl. 2, 1982), ωB97M-V in SMD hydrates a lone HF 14 kJ/mol (43%) too weakly, and a water 4 kJ/mol (16%) too strongly, which by itself makes the side with HF too high."], "members": [{"member": "Cd(OH)(H₂O)₂–SH", "ωB97M-V": 23.5, "PBE0-D3(BJ)": 32.6, "r²SCAN-D4": 24.7, "LC-ωPBE-D3(BJ)": 18.9, "CCSD(T)": 27.2, "ωB97M-V in C-PCM": 28.2}, {"member": "Cd(OH)(H₂O)₂–SeH", "ωB97M-V": 41.1, "PBE0-D3(BJ)": 51.3, "r²SCAN-D4": 41.6, "LC-ωPBE-D3(BJ)": 37.8, "CCSD(T)": 45.9, "ωB97M-V in C-PCM": 48.0}, {"member": "Cd(OH)(H₂O)₂–TeH", "ωB97M-V": 54.8, "PBE0-D3(BJ)": 66.8, "r²SCAN-D4": 55.6, "LC-ωPBE-D3(BJ)": 51.8, "CCSD(T)": 60.0, "ωB97M-V in C-PCM": 63.6}], "agreement": {"margin": 4.0, "all methods": {"on_each_member's_sign": {"agree": 3, "disagree": 0}, "on_each_pair's_order": {"agree": 3, "disagree": 0}}, "PBE0-D3(BJ) against ωB97M-V": {"on_each_member's_sign": {"agree": 3, "disagree": 0}, "on_each_pair's_order": {"agree": 3, "disagree": 0}, "mean_difference": 10.4, "mean_absolute_difference_as_percent_of_the_mean_size": 26.2, "mean_absolute_difference_in_changes_between_members_as_percent_of_their_mean_size": 9.3}, "r²SCAN-D4 against ωB97M-V": {"on_each_member's_sign": {"agree": 3, "disagree": 0}, "on_each_pair's_order": {"agree": 3, "disagree": 0}, "mean_difference": 0.833, "mean_absolute_difference_as_percent_of_the_mean_size": 2.1, "mean_absolute_difference_in_changes_between_members_as_percent_of_their_mean_size": 2.2}, "LC-ωPBE-D3(BJ) against ωB97M-V": {"on_each_member's_sign": {"agree": 3, "disagree": 0}, "on_each_pair's_order": {"agree": 3, "disagree": 0}, "mean_difference": -3.63, "mean_absolute_difference_as_percent_of_the_mean_size": 9.1, "mean_absolute_difference_in_changes_between_members_as_percent_of_their_mean_size": 5.1}, "CCSD(T) against ωB97M-V": {"on_each_member's_sign": {"agree": 3, "disagree": 0}, "on_each_pair's_order": {"agree": 3, "disagree": 0}, "mean_difference": 4.57, "mean_absolute_difference_as_percent_of_the_mean_size": 11.5, "mean_absolute_difference_in_changes_between_members_as_percent_of_their_mean_size": 4.8}, "ωB97M-V in C-PCM against ωB97M-V": {"on_each_member's_sign": {"agree": 3, "disagree": 0}, "on_each_pair's_order": {"agree": 3, "disagree": 0}, "mean_difference": 6.8, "mean_absolute_difference_as_percent_of_the_mean_size": 17.1, "mean_absolute_difference_in_changes_between_members_as_percent_of_their_mean_size": 13.1}}}]}